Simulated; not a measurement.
{"guest": "N", "face": "Ru(10-10)", "about": "N on the face and between the atoms under it. That bears on whether it gathers at the face of a growing film of Ru, or is buried in it.", "coverage": "7 N atoms in the cell, or 10.1 on each nm². One goes under the face while the others stay on their sites.", "method": "Plane-wave PAW DFT in VASP 6.6.1, with its usual datasets at 450 eV. rev-vdW-DF2 made the structures, from the proposals of the learned potential PET-MAD. RPBE, BEEF-vdW and r²SCAN+rVV10 are single points on those, with all lengths scaled to each one's own lattice. The face is an ideal one, in a small cell with no other defect, and energies are electronic unless they say otherwise. The slab is Ru60, 10.0 Å thick with its lowest 18 atoms held, in a cell of 0.69 nm² by 23.7 Å. Its k-mesh is 3×3 for structures and 4×4 shifted for energies, which are extrapolated from a Gaussian smearing of 0.2 eV, and have a dipole correction. The slab's runs have no spin, and each state was tested for a magnet from one start in rev-vdW-DF2. Against rev-vdW-DF2's, lengths are +0.9% in RPBE, +0.8% in BEEF-vdW, -0.3% in r²SCAN+rVV10. A depth is measured from the surface that a ball of radius 4 Å traces as it rolls over the film's nuclei. An atom is on the face where that is negative, shallow down to 2.15 Å, and deep from there to 4.3 Å.", "search": "PET-MAD relaxed 64 layers on the lone atom's sites, and DFT 3 of them. The layer is the lowest whose atoms all stay apart and on the face. The atom that goes under is PET-MAD's most weakly bound, among those whose removal moves no other by over 0.9 Å, if there are any. PET-MAD relaxed 463 starts of that atom, on the face and under it, and found 84 minima that leave the other atoms on their sites. DFT relaxed the lowest few of each zone, and also started in up to three shallow holes where PET-MAD has no minimum. A zone's state is the lowest that ended there. Any structure in which whole planes of the film had slid was set aside, even if lower, since these values are for the unfaulted film. PET-MAD then tried 96 bands between near minima, and 48 pushes of the atom. A top is the highest saddle that DFT converged on the lowest route that was found between two states, and was followed down on both sides. A route may begin at any site on the face whose depth is less than −0.8 Å, since moves along the face are taken to be easier. A lower state or route may exist, and a hop this near the face needn't have the bulk's barrier. Last, as a test, each buried state with a film atom over 0.6 Å off its clean site was shaken at random, by about 0.08 Å an atom, and relaxed again. One such shake can miss an unstable state.", "known_errors": ["Our check against measurements, mostly quoted ones, had only lone atoms in pure metals, with no halogen and only two on a lattice site. It added the interstitials' zero-point energies. For the deepest H's energy against the enthalpy of solution in the bulk, in 14 cases (H), rev-vdW-DF2 was off by a mean 0.11 eV (24% of their mean size), and by 21% in the changes between them, which met our mark. The first figure is 42% in RPBE, 52% in BEEF-vdW and 23% in r²SCAN+rVV10. For the face's state against the deepest, beside the enthalpy of segregation, in 15 cases (C, S, Si and H), rev-vdW-DF2 was off by a mean 0.29 eV (23% of their mean size), and by 56% in the changes between them, which missed our mark. The first figure is 25% in RPBE, 25% in BEEF-vdW and 30% in r²SCAN+rVV10. Those on a lattice site were off by 0.70 eV (50%) and 0.75 eV (79%), against measurements that we had marked beforehand as weak.", "For the barriers against measured ones, most of which are of diffusion in the bulk and were set beside the inner hop's, in 15 cases (C, H, N and O), rev-vdW-DF2 was off by a mean 0.24 eV (18% of their mean size), and by 34% in the changes between them, which missed our mark. The first figure is 17% in RPBE, 19% in BEEF-vdW and 19% in r²SCAN+rVV10.", "In random samples, the differences between a case's states and tops moved by a mean 0.01 eV (1% of their mean size) and at most 0.10 eV, in 174 cases, with two more k-points each way in rev-vdW-DF2. Lone atoms' formation energies then moved by a mean 0.01 eV (1% of their mean size) and at most 0.14 eV, in 171 cases. The Bader charges' grid wasn't tested.", "Our DFT code, a second code with its own datasets, differed on the energies between states and tops by a mean 0.02 eV (1% of their mean size) and at most 0.14 eV, in 122 cases, and in r²SCAN+rVV10 by a mean 0.02 eV (1% of their mean size) and at most 0.15 eV, in 122 cases. It didn't repeat the formation energies.", "On lattice sites, a larger slab moved those differences in rev-vdW-DF2 by a mean 0.11 eV (13% of their mean size) and at most 0.53 eV, in 18 cases, and the formation energies by a mean 0.09 eV (5% of their mean size) and at most 0.59 eV, in 20 cases.", "Between the atoms, a larger slab moved those differences in rev-vdW-DF2 by a mean 0.08 eV (4% of their mean size) and at most 0.37 eV, in 9 cases, and the formation energies by a mean 0.05 eV (4% of their mean size) and at most 0.20 eV, in 9 cases.", "With three times the starts, on the same potential, 1 of 119 states and 1 of 15 tops were new or over 0.05 eV lower."], "states": {"on the face": {"mean_formation_energy_eV": {"from": "NH3 less 3/2 H2, in the gas", "rev-vdW-DF2": 0.45, "RPBE": 0.83, "BEEF-vdW": 0.63, "r²SCAN+rVV10": 0.55, "range": "0.38 eV, 62% of their mean size", "signs": "agree"}, "in_rev-vdW-DF2": {"depth_Å": -1.46, "height_over_the_clean_face's_outermost_atoms_Å": 0.98, "nearest_neighbours_Å": {"Ru": [1.86, 1.98, 1.99]}, "nearest_other_guest_Å": 2.79, "bader_charge_e": -0.75, "largest_move_of_a_film_atom_Å": 1.03, "strain_energy_of_the_film_without_its_guests_on_the_structures_mesh_eV": 3.02, "wavenumbers_cm-1": "373 468 617", "it_and_its_neighbours_Å": "N 0.00 0.00 0.98; Ru 1.25 1.12 0.18; Ru -1.45 1.04 0.13; Ru -0.06 -1.09 -0.68; N 2.62 2.24 0.88; N -1.45 -2.18 0.03; N 2.61 -1.96 0.96; N 0.31 4.02 1.12; N -2.90 -0.01 0.99; N -3.20 4.02 1.12"}}, "shallow": {"in_rev-vdW-DF2": {"depth_Å": 0.86, "height_over_the_clean_face's_outermost_atoms_Å": -0.85, "nearest_neighbours_Å": {"Ru": [1.91, 2.0, 2.01, 2.07, 2.08]}, "nearest_other_guest_Å": 3.2, "bader_charge_e": -0.95, "largest_move_of_a_film_atom_Å": 0.89, "strain_energy_of_the_film_without_its_guests_on_the_structures_mesh_eV": 3.09, "wavenumbers_cm-1": "453 499 642", "it_and_its_neighbours_Å": "N 0.00 0.00 -0.85; Ru -0.04 -0.91 0.83; Ru 1.31 1.49 -0.65; Ru -1.35 1.48 -0.70; Ru 1.39 -0.60 -2.26; Ru -1.40 -0.61 -2.26; N 3.88 0.63 1.02; N 0.01 -2.88 0.78; N -4.01 -3.66 0.93; N 1.47 2.63 0.93; N -1.65 -0.78 1.77; N -1.46 2.52 0.93"}}, "deep": {"in_rev-vdW-DF2": {"depth_Å": 3.28, "height_over_the_clean_face's_outermost_atoms_Å": -3.65, "nearest_neighbours_Å": {"Ru": [1.96, 1.97, 1.97, 2.05, 2.06, 2.19]}, "nearest_other_guest_Å": 4.53, "bader_charge_e": -1.0, "largest_move_of_a_film_atom_Å": 0.64, "strain_energy_of_the_film_without_its_guests_on_the_structures_mesh_eV": 2.85, "wavenumbers_cm-1": "361 545 558", "it_and_its_neighbours_Å": "N 0.00 0.00 -3.65; Ru 0.06 -0.83 -1.87; Ru -1.46 -0.87 -4.64; Ru 1.45 -0.87 -4.65; Ru 1.40 1.31 -2.93; Ru -1.41 1.29 -2.89; Ru 0.00 1.31 -5.40; N -2.91 -4.00 1.03; N 1.46 0.65 0.59; N -2.73 0.36 1.02; N 2.92 -2.10 1.05; N 0.02 2.83 1.12; N -0.29 -2.14 1.07"}}}, "barriers": {"rates": "By transition-state theory for one atom, at kT/h over the highest in free energy of the top and the two states, with no tunnelling or count of equivalent paths. Only that atom vibrates, harmonically and as in rev-vdW-DF2, with modes under 50 cm⁻¹ raised to that. At a top it has the two modes across its own motion.", "°C": [200, 300, 400], "from the face to the shallow state": {"route": "PET-MAD's route has 2 saddles, of which DFT tried the highest 2. DFT tried the tops of 2 routes.", "inward": {"rev-vdW-DF2_zero_point_change_to_the_top_eV": -0.02, "rev-vdW-DF2_prefactor_at_300_°C_per_s": "8.1e+12"}, "outward": {"barrier_eV": {"rev-vdW-DF2": 0.4, "RPBE": 0.3, "BEEF-vdW": 0.33, "r²SCAN+rVV10": 0.38, "range": "0.10 eV, 28% of their mean size"}, "rev-vdW-DF2_zero_point_change_to_the_top_eV": -0.03, "rev-vdW-DF2_prefactor_at_300_°C_per_s": "9.6e+12", "log10_rate_constant_per_s": {"rev-vdW-DF2": [9.0, 9.7, 10.2], "RPBE": [10.0, 10.6, 11.0], "BEEF-vdW": [9.8, 10.4, 10.8], "r²SCAN+rVV10": [9.2, 9.9, 10.4], "range": [1.0, 0.9, 0.8]}}, "top_in_rev-vdW-DF2": {"depth_Å": 0.07, "height_over_the_clean_face's_outermost_atoms_Å": -0.33, "nearest_neighbours_Å": {"Ru": [1.9, 1.91, 2.09, 2.3, 2.33]}, "nearest_other_guest_Å": 3.13, "bader_charge_e": -0.95, "largest_move_of_a_film_atom_Å": 1.14, "strain_energy_of_the_film_without_its_guests_on_the_structures_mesh_eV": 3.66, "wavenumbers_cm-1": "338 750", "it_and_its_neighbours_Å": "N 0.00 0.00 -0.33; Ru -0.85 -1.12 0.95; Ru 0.92 1.62 -0.72; Ru 0.81 -0.60 -2.16; Ru -1.79 1.38 -0.73; Ru 2.21 -0.61 0.08; N 3.31 0.61 1.03; N -0.53 -3.03 0.79; N 3.71 -3.70 0.93; N 0.97 2.68 0.97; N -2.30 -0.59 1.89; N -1.95 2.40 0.93"}, "minima_on_its_two_sides_in_rev-vdW-DF2": {"outer": {"is": "with a further guest on another site", "depth_Å": -0.02, "eV_against_the_top_on_the_structures_mesh": -0.2}, "inner": {"is": "shallow", "depth_Å": 0.86, "eV_against_the_top_on_the_structures_mesh": -0.42}}}, "from the shallow state to the deep state": {"route": "PET-MAD's route has 6 saddles, of which DFT tried the highest 3. DFT tried the tops of 2 routes.", "inward": {"no_single_barrier_or_rate": "In rev-vdW-DF2 on the structures' mesh, the route passes a minimum 0.37 eV under this state, at a depth of 0.8 Å, from which it has to climb 2.51 eV. That minimum would hold the atom, and the top's height wouldn't give the time that this way takes.", "top_over_this_state_eV": {"rev-vdW-DF2": 2.13, "RPBE": 1.96, "BEEF-vdW": 1.98, "r²SCAN+rVV10": 2.18, "range": "0.22 eV, 11% of their mean size"}}, "outward": {"no_single_barrier_or_rate": "In rev-vdW-DF2 on the structures' mesh, the route passes a minimum 1.42 eV under this state, at a depth of 0.8 Å, from which it has to climb 1.49 eV. That minimum would hold the atom, and the top's height wouldn't give the time that this way takes.", "top_over_this_state_eV": {"rev-vdW-DF2": 1.08, "RPBE": 0.93, "BEEF-vdW": 0.94, "r²SCAN+rVV10": 1.11, "range": "0.18 eV, 18% of their mean size"}}, "top_in_rev-vdW-DF2": {"depth_Å": 1.97, "height_over_the_clean_face's_outermost_atoms_Å": -2.27, "nearest_neighbours_Å": {"Ru": [1.83, 1.84, 1.85]}, "nearest_other_guest_Å": 4.1, "bader_charge_e": -0.93, "largest_move_of_a_film_atom_Å": 0.48, "strain_energy_of_the_film_without_its_guests_on_the_structures_mesh_eV": 3.23, "wavenumbers_cm-1": "720 827"}, "minima_on_its_two_sides_in_rev-vdW-DF2": {"outer": {"is": "with a further guest on another site", "depth_Å": 0.82, "eV_against_the_top_on_the_structures_mesh": -2.51}, "inner": {"is": "deep", "depth_Å": 2.76, "eV_against_the_top_on_the_structures_mesh": -0.84}}}}, "doubts": ["Some of these results are doubtful; see the notes after them."], "notes_on_the_results": {"doubts": ["The state on the face isn't the lowest that was found. A structure with two guests bonded lies 1.04 eV lower, in rev-vdW-DF2 on the structures' mesh, and such structures weren't sought for themselves.", "The shallow state isn't the lowest that was found. A structure with a further guest on another site lies 0.37 eV lower, in rev-vdW-DF2 on the structures' mesh, and such structures weren't sought for themselves."]}, "run_times": ["rev-vdW-DF2 single points on a crystal at several volumes in VASP (2 atoms): 370 s on 16 vCPUs (AMD EPYC).", "RPBE single points on a crystal at several volumes in VASP (2 atoms): 45 s on 16 vCPUs (AMD EPYC).", "BEEF-vdW single points on a crystal at several volumes in VASP (2 atoms): 384 s on 16 vCPUs (AMD EPYC).", "r²SCAN+rVV10 single points on a crystal at several volumes in VASP (2 atoms): 132 s on 16 vCPUs (AMD EPYC).", "a search with the learned potential PET-MAD, 12 runs (60 to 67 atoms): 18 to 4,215 s each on 16 vCPUs (AMD EPYC, Intel Xeon).", "rev-vdW-DF2 relaxation of a slab in VASP, with the learned potential PET-MAD choosing the steps, 25 runs (60 to 67 atoms): 707 to 4,793 s each on 16 vCPUs (AMD EPYC, Intel Xeon).", "rev-vdW-DF2 single point on a slab in VASP, with Bader's charges by critic2, 14 runs (60 to 67 atoms): 753 to 1,452 s each on 16 vCPUs (AMD EPYC, Intel Xeon).", "RPBE, BEEF-vdW and r²SCAN+rVV10 single points on a slab in VASP, 9 runs (60 to 67 atoms): 2,669 to 6,497 s each on 16 vCPUs (AMD EPYC).", "rev-vdW-DF2 test for spin in VASP (60 atoms): 1,815 s on 16 vCPUs (AMD EPYC).", "rev-vdW-DF2 test for spin, force constants of a guest, and single point without it in VASP, 8 runs (67 atoms): 3,208 to 4,816 s each on 16 vCPUs (AMD EPYC, Intel Xeon).", "rev-vdW-DF2 search for a saddle in VASP, with the learned potential PET-MAD choosing the steps, 19 runs (67 atoms): 2,393 to 7,006 s each on 16 vCPUs (AMD EPYC, Intel Xeon).", "rev-vdW-DF2 relaxations from a saddle's two sides in VASP, with the learned potential PET-MAD choosing the steps, 4 runs (67 atoms): 3,886 to 8,200 s each on 16 vCPUs (AMD EPYC, Intel Xeon).", "rev-vdW-DF2 relaxation of a molecule, and its single points in four functionals, in VASP, 2 runs (2 to 4 atoms): 132 to 197 s each on 16 vCPUs (AMD EPYC, Intel Xeon)."]}